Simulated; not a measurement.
{"compound": "Cr(tBu-amd)2(C5H7N2)", "formula": "C25H49CrN6", "g_per_mol": 485.7, "ligands_with_charges_guessed_from_their_bond_lengths": {"tBu-amd": "CC(C)(C)N=C(C)[N-]C(C)(C)C, bound by 2 N", "C5H7N2": "Cc1cc(C)[n-]n1, bound by 2 N"}, "crystal": "The start is a measured structure (at 213 K, El-Kadri et al., 2006, doi:10.1039/b607903b; COD 7007628). As it's used here, it's in P2_1/c and is made of molecules, with 4 C25H49CrN6 in a primitive cell.", "method": "Plane-wave PAW DFT in VASP 6.6.1, at 520 eV, without spin–orbit coupling. rev-vdW-DF2 relaxed the crystal, with its cell and in its starting symmetry unless a mode at Γ proved clearly unstable, and the free molecule. r²SCAN-D4, r²SCAN+rVV10 and, in all but the dearest crystals, PBE0-D4 are single points on those structures. The compound is taken to stay this crystal and to evaporate whole: melting, other crystal forms, the loss of a ligand and decomposition weren't calculated, so a value doesn't show that it can be sublimed. Each molecule is in a cube that keeps it over 9 Å from its images, with a dipole correction. The crystal's k-mesh is 2×1×1 for its energies, in a primitive cell of 11.3×15.1×16.4 Å, and repeats over at least 10.5 Å for its relaxation. PBE0's exact exchange is cut off at 7 Å in both phases. No larger or smaller molecule was tried in the vapour. Its vibrations weren't calculated, so it has no vapour pressure, and the crystal's stability is untested.", "known_errors": ["In a check against measurements, rev-vdW-DF2 met our marks for enthalpies and temperatures, but missed our mark for changes between like compounds. They're mostly halides, carbonyls, cyclopentadienyls and β-diketonates, with no amide or alkoxide. Some vibrations, single points and gases' shapes were redone after its first scores.", "On 69 measured crystals the enthalpy's mean error was 13% in rev-vdW-DF2, 13% in r²SCAN-D4, 19% in r²SCAN+rVV10 and 11% in PBE0-D4, with biases of +8%, +3%, +17% and +3%. Part of that is the measurements', as two of one compound differ by 13% on average, in the 39 that have several. In rev-vdW-DF2 the change between 92 like pairs was off by 14 kJ/mol (81% of its mean size), with the right sign in 40 of the 53 changes of 10 kJ/mol or more.", "On 29, the kelvins at which a measured pressure is reached were off by 8%, 12%, 8% and 12%, in that order of methods, and the pressures by a mean 1.0, 1.6, 1.0 and 1.7 powers of ten. For the 16 metal-organics, hypothetical packings included, log10 of the calculated pressure over the measured one averaged +1.2, +1.9, +0.1 and +2.4, and 9 M(acac)3's entropies of sublimation were 12 to 20% too high, which r²SCAN+rVV10's high enthalpies offset.", "Hypothetical packings were off by 24% in 25 enthalpies and 15% in 6 temperatures, in rev-vdW-DF2. The worst temperature, ZrBr4's, was off by -44%.", "A second DFT program, our DFT code, repeated 44 early crystals' static energies on the same structures. It differed by a mean 1.5% in r²SCAN+rVV10, but was always lower in rev-vdW-DF2: by 4 to 7% for compounds with carbon, and by up to 18% for halides.", "In small crystals, 680 eV (six tested) or finer grids (five) moved the static energies by 0.6% at most. Another 3 Å on the least vacuum and the mesh's least repeat (eleven) moved them by up to 0.3%, or 2% in SbI3. A larger cell for the vibrations moved six crystals' entropies by up to 1.6%, and their lowest optical modes by up to 7%, but in 39 whose first cell had forces of over 0.04 eV/Å it moved the entropy by up to 6%, and in 17 of those a low mode by 10 to 58%. ", "For a random 30 early molecules of over 35 atoms, a longer search of the gas's shapes, from another seed, gained at most 0.6 kJ/mol (0.3% of the static energy). "], "spin": {"net_unpaired_electrons": "3", "about": "The lowest that was found in r²SCAN, for the molecule in its starting shape. It's held in both phases, with the crystal's molecules parallel.", "others_in_kJ_per_mol_above_it": {"1": 103, "5": 340}}, "sublimation": [{"change": "Cr(tBu-amd)2(C5H7N2), crystal → Cr(tBu-amd)2(C5H7N2), gas", "static_energy_kJ_per_mol": {"rev-vdW-DF2": 141.0, "r²SCAN-D4": 124.4, "r²SCAN+rVV10": 146.1, "PBE0-D4": 117.3, "range": "28.8 kJ/mol, 22% of their mean size"}, "enthalpy_at_298_K_kJ_per_mol_guessed_as_2RT_less": {"rev-vdW-DF2": 136.0, "r²SCAN-D4": 119.4, "r²SCAN+rVV10": 141.1, "PBE0-D4": 112.4, "range": "28.7 kJ/mol, 23% of their mean size"}}], "parts_of_the_first_static_energy_kJ_per_mol": {"parting_the_rigid_molecules_in_rev-vdW-DF2": 146.0, "their_relaxing_in_the_gas_in_rev-vdW-DF2": -5.0, "the_D4_term_of_r²SCAN-D4": 91.4, "the_D4_term_of_PBE0-D4": 137.4}, "in_rev-vdW-DF2": {"mean_bonds_Å": {"measured": {"Cr–N": 2.04}, "relaxed_crystal": {"Cr–N": 2.04}, "gas": {"Cr–N": 2.038}}, "crystal": {"density_g_per_cm3": 1.16, "short_contacts_between_molecules_Å": {"H···H": 2.23, "C···H": 2.86, "C···C": 3.59}, "space_group": "P2_1/c", "hall_symbol": "-P 2ybc", "cell_Å_and_degrees": [11.35, 16.351, 17.813, 90.0, 122.716, 90.0], "fractional_sites": "Cr 0.7358 0.7631 0.7719; N 0.7620 0.8789 0.8189; N 0.7354 0.8829 0.7347; N 0.5391 0.7580 0.7505; N 0.7176 0.6873 0.8542; N 0.9284 0.7431 0.7899; N 0.7374 0.6787 0.6893; C 0.7667 0.0101 0.7875; C 0.7811 0.9549 0.8525; C 0.7379 0.9618 0.7138; C 0.8109 0.9701 0.9439; C 0.7145 0.9855 0.6257; C 0.2772 0.7488 0.6694; C 0.3947 0.8375 0.6164; C 0.4065 0.8761 0.7561; C 0.8602 0.6708 0.0187; C 0.7243 0.5502 0.9189; C 0.9287 0.6060 0.9213; C 0.1851 0.7145 0.8708; C 0.0837 0.8444 0.7799; C 0.0906 0.8240 0.9201; C 0.7112 0.5368 0.6285; C 0.5855 0.6582 0.5261; C 0.5182 0.6055 0.6290; C 0.5016 0.6867 0.8618; C 0.9477 0.6596 0.6772; C 0.4067 0.8036 0.7009; C 0.8032 0.6298 0.9274; C 0.0690 0.7798 0.8373; C 0.6426 0.6208 0.6190; C 0.5852 0.7105 0.8222; C 0.8723 0.6934 0.7190; H 0.7761 0.0764 0.7936; H 0.7227 0.9501 0.9490; H 0.9050 0.9366 0.9950; H 0.8285 0.0356 0.9604; H 0.8140 0.9990 0.6307; H 0.6633 0.9351 0.5776; H 0.6481 0.0404 0.5979; H 0.2821 0.6938 0.6354; H 0.1818 0.7831 0.6216; H 0.2664 0.7293 0.7244; H 0.4813 0.8797 0.6338; H 0.2948 0.8703 0.5752; H 0.3977 0.7873 0.5762; H 0.4190 0.8557 0.8190; H 0.3068 0.9100 0.7181; H 0.4931 0.9183 0.7728; H 0.9179 0.7268 0.0234; H 0.9323 0.6291 0.0732; H 0.7767 0.6879 0.0296; H 0.6411 0.5576 0.9322; H 0.7987 0.5049 0.9671; H 0.6771 0.5246 0.8514; H 0.8931 0.5748 0.8576; H 0.9989 0.5649 0.9768; H 0.9874 0.6606 0.9244; H 0.1717 0.6672 0.9096; H 0.2880 0.7435 0.9149; H 0.1872 0.6840 0.8166; H 0.0718 0.8182 0.7193; H 0.1878 0.8734 0.8186; H 0.0034 0.8922 0.7595; H 0.0161 0.8747 0.9007; H 0.1980 0.8486 0.9599; H 0.0759 0.7818 0.9627; H 0.7900 0.5367 0.6108; H 0.6296 0.4923 0.5845; H 0.7610 0.5147 0.6977; H 0.5340 0.7169 0.5211; H 0.6685 0.6700 0.5131; H 0.5077 0.6173 0.4731; H 0.5539 0.5782 0.6945; H 0.4431 0.5633 0.5764; H 0.4647 0.6631 0.6240; H 0.4299 0.7358 0.8535; H 0.5699 0.6738 0.9333; H 0.4390 0.6314 0.8285; H 0.0280 0.7022 0.6849; H 0.8749 0.6485 0.6057; H 0.9997 0.6011 0.7086"}, "gas": {"Cr(tBu-amd)2(C5H7N2)": {"search": "The learned potential OrbMol-v2 relaxed 32 shaken starts, with any groups turned, and no other isomer tried. DFT relaxed the shape that it has in the crystal's start, and the potential's lowest. They ended within 0.3 kJ/mol.", "ligand_atoms_at_bonding_distance": "Cr has 6 N", "dipole_D_in_r²SCAN": 0.74, "structure_Å": "Cr -0.004 0.007 0.004; N 0.816 -1.837 -0.309; N -0.131 -1.593 -1.258; N 1.604 0.931 -0.896; N 1.153 1.087 1.244; N -1.671 -0.607 1.046; N -1.611 1.197 -0.199; C 0.724 -3.613 -1.651; C 1.353 -3.052 -0.523; C -0.210 -2.653 -2.084; C 2.443 -3.587 0.346; C -1.173 -2.681 -3.226; C 3.141 2.122 -2.481; C 1.260 0.724 -3.281; C 3.230 -0.403 -2.238; C 1.800 2.863 2.892; C -0.260 1.519 3.151; C 1.956 0.399 3.484; C -3.252 -1.536 2.756; C -2.575 -2.910 0.732; C -0.931 -2.365 2.531; C -3.027 3.265 -0.103; C -2.466 2.156 -2.317; C -0.705 3.301 -0.952; C 3.517 1.693 0.579; C -3.921 0.322 0.348; C 2.326 0.845 -2.177; C 1.197 1.461 2.665; C -2.132 -1.825 1.733; C -1.980 2.444 -0.883; C 2.095 1.262 0.304; C -2.412 0.314 0.419; H 0.918 -4.587 -2.094; H 3.407 -3.618 -0.189; H 2.570 -2.948 1.232; H 2.223 -4.611 0.686; H -1.863 -3.537 -3.150; H -1.772 -1.759 -3.236; H -0.653 -2.763 -4.194; H 2.530 3.018 -2.289; H 3.425 2.125 -3.545; H 4.066 2.199 -1.896; H 0.587 -0.118 -3.075; H 1.745 0.563 -4.257; H 0.661 1.646 -3.343; H 3.969 -0.415 -1.422; H 3.780 -0.428 -3.194; H 2.626 -1.318 -2.160; H 1.342 3.588 2.200; H 2.889 2.899 2.764; H 1.580 3.190 3.920; H -0.807 2.310 2.612; H -0.294 1.737 4.230; H -0.773 0.569 2.953; H 3.012 0.328 3.183; H 1.495 -0.589 3.335; H 1.925 0.639 4.560; H -2.989 -0.662 3.374; H -3.365 -2.404 3.425; H -4.230 -1.353 2.293; H -3.388 -2.558 0.079; H -2.936 -3.802 1.272; H -1.732 -3.208 0.093; H -0.649 -1.663 3.331; H -0.065 -2.512 1.872; H -1.190 -3.329 2.997; H -2.731 3.347 0.955; H -4.039 2.845 -0.150; H -3.075 4.283 -0.522; H -1.696 1.595 -2.868; H -3.389 1.555 -2.321; H -2.670 3.094 -2.857; H -0.370 3.564 0.065; H -0.899 4.230 -1.512; H 0.110 2.746 -1.435; H 4.210 1.180 -0.097; H 3.806 1.452 1.607; H 3.641 2.777 0.431; H -4.310 -0.702 0.328; H -4.267 0.832 -0.557; H -4.359 0.833 1.220"}}}, "run_times": ["r²SCAN single point on a molecule, to choose its spin, in VASP, 3 runs (81 atoms): 153 to 707 s each on 32 vCPUs (AMD EPYC, Intel Xeon).", "rev-vdW-DF2 relaxation of a crystal and its cell in VASP (324 atoms): 7,753 s on 32 vCPUs (Intel Xeon).", "single points on a crystal, up to r²SCAN+rVV10, in VASP (324 atoms): 4,212 s on 32 vCPUs (AMD EPYC).", "single points on a crystal, up to PBE0, in VASP (324 atoms): 22,168 s on 32 vCPUs (AMD EPYC).", "rev-vdW-DF2 single point on a molecule in its crystal's shape, in VASP (81 atoms): 4,745 s on 32 vCPUs (AMD EPYC).", "a search of a molecule's shapes, with the learned potential OrbMol-v2 (81 atoms): 287 s on 8 vCPUs (AMD EPYC).", "rev-vdW-DF2 relaxation of a molecule in VASP, 2 runs (81 atoms): 2,260 to 2,651 s each on 32 vCPUs (AMD EPYC).", "single points on a molecule, up to r²SCAN+rVV10, in VASP (81 atoms): 2,435 s on 32 vCPUs (AMD EPYC).", "single points on a molecule, up to PBE0, in VASP (81 atoms): 3,878 s on 32 vCPUs (AMD EPYC)."]}